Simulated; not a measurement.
{"formula": "NdGa2Al2", "space_group": "I4/mmm", "property": "Bader charges", "method": {"name": "r²SCAN, with Bader's analysis of the density", "program": "our DFT code", "known_error": "In our tests on ten compounds of lanthanides with 4f in the core, our DFT code's charge on the lanthanide was 0.03 to 0.08 e higher than VASP's, and no other element's differed by more."}, "notes": ["A Bader charge is not an oxidation state: in a salt it's usually smaller, and in an alloy it also counts how the atoms share the space.", "Our own script averages the atoms' charges, and gives any maximum of the density on a bond between two like atoms of a non-metal or metalloid to those atoms.", "Electrons between the atoms, as in an electride, count as an atom's unless the density has a maximum there.", "The remaining notes are on the crystal's structure and ground state.", "Nd is calculated as trivalent, with its 4f electrons held in the core, so their moment and levels are left out. Its PAW file is pslibrary's, regenerated with an added f projector that was set by agreement with VASP."], "structure": {"cell": {"a": 4.195, "c": 11.138}, "sites": [["Nd", "2a", 0, 0, 0], ["Ga", "4e", 0, 0, 0.3884], ["Al", "4d", 0, 0.5, 0.25]], "relaxed_in": "r²SCAN", "starting_structure": "a calculated one from the Materials Project"}, "values": {"mean_charges_e": {"Nd": 1.39, "Ga": -1.81, "Al": 1.11}, "mean_basin_volumes_Å3": {"Nd": 21.4, "Ga": 26.3, "Al": 12.0}}, "ground_state": {"method": "r²SCAN", "program": "our DFT code", "energy_above_hull_meV_per_atom": 4, "magnetic_order_without_4f_moments": "none"}, "run_times": {"this_property": ["Our DFT code, r²SCAN single point with Bader charges (5 atoms, 864 k-points): 11 s on 4 vCPUs (AMD EPYC)."]}}